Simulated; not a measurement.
{"property": "core-level binding energies and their shifts (XPS)", "surface": "bare CoSi₂(111), ending in a Si–Co–Si trilayer", "species": "MoOCl4 (tetrachlorooxomolybdenum), adsorbed whole. Its O is bonded to 1 Si of the surface; its Mo is bonded to 1 Co and 1 Si of the surface; 1 of its Cl is bonded to 1 Co and 1 Si of the surface; 2 of its Cl are each bonded to 1 Si of the surface.", "structure_from": "r²SCAN+rVV10 in our DFT code relaxed it, after a search with a learned potential. It's the lowest structure found in which the adsorbate stays whole, but the search also met a lower product of a reaction. In that functional it lies at -3.30 eV from the clean slab and the free adsorbate.", "series": ["Core levels after adsorption of compounds of Mo on bare CoSi₂(111), ending in a Si–Co–Si trilayer, changing the ligands", "Core levels after adsorption of MoOCl4 on bare silicides and aluminides, changing the compound"], "slab": "The slab was cut from the bulk crystal, with 3 Si–Co–Si trilayers. The lowest is held at the bulk's places. Here its cell has 54 Si, 27 Co, Mo, O and 4 Cl in all, on 1.10 nm², which makes 0.91 of the added species per nm².", "definition": "A binding energy is the energy that takes one electron out of that atom's core shell, with the other electrons relaxed and the nuclei held, as in the main line of an X-ray photoelectron spectrum (XPS). It counts from the Fermi level. For a shift from a gas, the clean face's work function is added. A shift is this line less the other, so that a positive one is a higher binding energy. Its initial-state part is the change in the depth of the shell's Kohn–Sham level without a hole, and its final-state part is the rest, which is negative where the hole is better screened. Satellites, multiplets and vibrations are left out.", "method": "Plane-wave PAW DFT in VASP 6.6.1, in r²SCAN, RPBE and PBEsol, all on that one structure, with a cutoff of 450 eV, real-space projectors, Gaussian smearing of 0.15 eV, a shifted 3×3 mesh, and the Coulomb kernel cut off across the vacuum. The PAW files are Si_GW, Co, Mo_sv, O and Cl_GW. Each energy is the difference of two self-consistent total energies, with and without the hole (ΔSCF). The hole is spherical and has no spin, and the rest of the core is frozen. The runs are spin-polarised, with a free moment. The electron goes to the Fermi level. Our own classical correction, for a charge and its mirror image with the calculated dipole, takes out the repulsion of the hole's periodic images. Charges are Bader's, from critic2, and count the hole's own. They're only a rough guide to a shift, since a hole makes its atom's basin swell, and the border between two atoms of one element moves easily. So a species' gain of Bader electrons overstates what the hole draws from the slab, most of all where its atom is bonded to the surface. A bond here is a distance within about 0.4 Å of the sum of two covalent radii.", "scale": "The calculation gives only differences, so each functional is made to match one measured line of each element, which no shift depends on: Mo 3d5/2 at 227.9 eV from the Fermi level in molybdenum (as given by the X-Ray Data Booklet); Cl 2p3/2 at 207.39 eV in HCl gas (as given by Beach, 1985); O 1s at 539.9 eV in H2O gas (as given by Ozaki et al., 2016); Si 2p3/2 at 107.1 eV in SiH4 gas (our estimate from the 107.3 eV that Ozaki et al., 2016 give for Si 2p, which we take for the doublet's centre); Co 2p3/2 at 778.06 eV from the Fermi level in CoTe₂ (as given by Shelke et al., 2025).", "known_errors": "Our lab check was on faces of metals, clean and with atoms or small molecules. r²SCAN missed 19 measured shifts of the substrate's own top atoms by 0.07 eV on average, or 20% of their mean size (RPBE by 0.06 eV and PBEsol by 0.06 eV), and by 0.1 at most, and had the right sign in 15 of the 15 of 0.2 eV or more. It missed 34 binding energies by 0.20 eV on average, or 0.05% (RPBE by 0.26 eV and PBEsol by 0.27 eV), and by 0.7 at most. In a change of those from one species or surface to another it missed by 0.29 eV, or 23% of the changes' mean size. That met our own marks. It had no case like this one, with such a species on this sort of substrate, so these values' errors may be larger. A transition metal's own line in a compound is less sure: r²SCAN missed 6 measured shifts of Ti, Cr, Fe and Co between gases by 0.45 eV on average, or 18% (HSE06 by 0.30 eV). The scale of Mo and Co is set in a metallic crystal, and carries over to other materials less well. On such scales r²SCAN's binding energies of gases were off from measurements by -0.1 to +0.1 eV for Sn, -1.2 to -0.3 eV for Ti, -1.1 to -0.3 eV for Cr, +0.3 to +0.4 eV for Fe and +0.2 to +0.9 eV for Co (at most 0.3%), and no other element was tested. A distance between such a line and another element's has that error too, and shifts between like compounds should be surer. On the molecules by which we chose the PAW files, r²SCAN's shifts differed on average from those of all-electron PySCF, whose whole core relaxes, by 0.17 eV for Mo (3%; 4 molecules; 0.04 eV in the final-state part alone), 0.09 eV for Cl (3%; 7 molecules; 0.03 eV in the final-state part alone), 0.03 eV for O (2%; 8 molecules; 0.05 eV in the final-state part alone), 0.18 eV for Si (7%; 6 molecules; 0.11 eV in the final-state part alone) and 0.04 eV for Co (5%; 2 molecules; 0.17 eV in the final-state part alone). In tests on Al, Cu or Ru, a line moved by 0.02 eV on average and 0.07 at most with the holes twice as far apart, at the same coverage (6 holes, in PBEsol); by 0.01 eV on average and 0.02 at most with a finer k-mesh (6 holes, in PBEsol); by 0.04 eV on average and 0.14 at most with a cutoff of 600 eV and exact projectors (6 holes, in r²SCAN). At the top of a tall species the holes' distance moved one by 0.11 eV. No thicker slab of a metal was tested. No shift of a surface species from a free molecule was checked against measurements, and such a one also has the error of the face's vacuum level. The lines are for this coverage, and include the field of the species in the other cells. In three PBEsol tests outside metals, a quarter of the coverage moved a line by 0.14 to 0.37 eV, or 14 to 27% of the species' change to the vacuum level. A line also depends on its structure: bonds 0.02 Å shorter moved one molecule's Hf 4f by 0.22 eV.", "doubts_on_the_structure": ["It counts as whole, but has 1 Mo–Cl bond stretched by over 18%, and so has gone part of the way to a reaction."], "not_calculated": "The lines of 2 further sorts of atom in or beside the species.", "substrate": {"about": "Its own lines are of a hole in a supercell of 81 atoms of the bulk crystal, at the slab's calculated lattice. The scales' crystals have lattices of their own, so even a pure metal's line can differ a little from the one that sets its scale.", "binding_energy_eV": {"Co 2p3/2": {"r²SCAN": 778.54, "RPBE": 778.61, "PBEsol": 778.59}, "Si 2p3/2": {"r²SCAN": 99.39, "RPBE": 99.5, "PBEsol": 99.58}}, "clean_face's_work_function_eV": {"r²SCAN": 5.29, "RPBE": 5.06, "PBEsol": 5.2}, "work_function_with_the_species_in_r²SCAN_eV": 5.59}, "lines": [{"line": "Mo 3d5/2", "atom": "Mo1", "which_is": "Mo in MoOCl4, bonded to O and 4 Cl, and to Si and Co of the surface", "atoms_like_it_with_itself": 1, "bond_lengths_ang": {"O": [1.9], "Cl": [2.3, 2.5, 2.59, 2.84], "surface Si": [2.61], "surface Co": [2.82]}, "height_over_the_clean_face's_outermost_heavy_atom_ang": 1.9, "doubt": "The atom has a moment, so its measured line is split by the hole's spin, and this is only about the mean of those parts.", "binding_energy_eV": {"r²SCAN": 228.46, "RPBE": 228.39, "PBEsol": 228.4}, "shifts": [{"from": "free MoOCl4's Mo bonded to O and 4 Cl", "eV": {"r²SCAN": -6.33, "RPBE": -6.11, "PBEsol": -5.93}, "initial-state_part_in_r²SCAN_eV": -2.94, "final-state_part_in_r²SCAN_eV": -3.39}], "in_r²SCAN": {"bader_charge_without_and_with_the_hole_e": [1.57, 1.2], "species'_gain_of_bader_electrons_with_the_hole": 1.2, "moment_without_and_with_the_hole_muB": [1.69, 1.5], "correction_for_the_hole's_images_already_included_eV": 0.0}}, {"line": "Cl 2p3/2", "atom": "Cl2", "which_is": "Cl in MoOCl4, bonded to Mo, and to Si and Co of the surface", "atoms_like_it_with_itself": 1, "bond_lengths_ang": {"Mo": [2.84], "surface Si": [2.32], "surface Co": [2.36]}, "height_over_the_clean_face's_outermost_heavy_atom_ang": 1.7, "binding_energy_eV": {"r²SCAN": 198.56, "RPBE": 198.59, "PBEsol": 198.67}, "shifts": [{"from": "free MoOCl4's Cl bonded to Mo", "eV": {"r²SCAN": -1.94, "RPBE": -2.04, "PBEsol": -1.94}, "initial-state_part_in_r²SCAN_eV": 0.56, "final-state_part_in_r²SCAN_eV": -2.5}], "in_r²SCAN": {"bader_charge_without_and_with_the_hole_e": [-0.6, -0.07], "species'_gain_of_bader_electrons_with_the_hole": 0.59, "correction_for_the_hole's_images_already_included_eV": 0.0}}, {"line": "O 1s", "atom": "O3", "which_is": "O in MoOCl4, bonded to Mo, and to Si of the surface", "atoms_like_it_with_itself": 1, "bond_lengths_ang": {"Mo": [1.9], "surface Si": [1.66]}, "height_over_the_clean_face's_outermost_heavy_atom_ang": 1.6, "binding_energy_eV": {"r²SCAN": 529.85, "RPBE": 529.97, "PBEsol": 530.2}, "shifts": [{"from": "free MoOCl4's O bonded to Mo", "eV": {"r²SCAN": -3.98, "RPBE": -3.9, "PBEsol": -3.72}, "initial-state_part_in_r²SCAN_eV": -1.8, "final-state_part_in_r²SCAN_eV": -2.18}], "in_r²SCAN": {"bader_charge_without_and_with_the_hole_e": [-1.29, -0.85], "species'_gain_of_bader_electrons_with_the_hole": 0.7, "correction_for_the_hole's_images_already_included_eV": 0.0}}, {"line": "Cl 2p3/2", "atom": "Cl4", "which_is": "Cl in MoOCl4, bonded to Mo, and to Si of the surface", "atoms_like_it_with_itself": 2, "bond_lengths_ang": {"Mo": [2.59], "surface Si": [2.23]}, "height_over_the_clean_face's_outermost_heavy_atom_ang": 2.0, "binding_energy_eV": {"r²SCAN": 198.72, "RPBE": 198.73, "PBEsol": 198.79}, "shifts": [{"from": "free MoOCl4's Cl bonded to Mo", "eV": {"r²SCAN": -1.78, "RPBE": -1.89, "PBEsol": -1.82}, "initial-state_part_in_r²SCAN_eV": 0.44, "final-state_part_in_r²SCAN_eV": -2.22}], "in_r²SCAN": {"bader_charge_without_and_with_the_hole_e": [-0.66, -0.07], "species'_gain_of_bader_electrons_with_the_hole": 0.57, "range_of_the_like_atoms'_initial-state_shifts_from_this_one_eV": [0.0, 0.13], "correction_for_the_hole's_images_already_included_eV": -0.01}}, {"line": "Cl 2p3/2", "atom": "Cl5", "which_is": "Cl in MoOCl4, bonded to Mo", "atoms_like_it_with_itself": 1, "bond_lengths_ang": {"Mo": [2.3]}, "height_over_the_clean_face's_outermost_heavy_atom_ang": 4.1, "doubt": "The hole draws much of an electron from the slab, although it lies over 4 Å above the surface. That state may be weak in a spectrum, whose main line would then lie higher.", "binding_energy_eV": {"r²SCAN": 197.56, "RPBE": 197.67, "PBEsol": 197.73}, "shifts": [{"from": "free MoOCl4's Cl bonded to Mo", "eV": {"r²SCAN": -2.95, "RPBE": -2.96, "PBEsol": -2.88}, "initial-state_part_in_r²SCAN_eV": -0.89, "final-state_part_in_r²SCAN_eV": -2.06}], "in_r²SCAN": {"bader_charge_without_and_with_the_hole_e": [-0.5, 0.02], "species'_gain_of_bader_electrons_with_the_hole": 0.85, "correction_for_the_hole's_images_already_included_eV": -0.09}}, {"line": "Si 2p3/2", "atom": "Si6", "which_is": "surface Si bonded to 3 Co and 3 Si, and to Cl and Mo of the species", "atoms_like_it_with_itself": 1, "bond_lengths_ang": {"Co": [2.2, 2.23, 2.3], "Si": [2.54, 2.55, 2.57], "species Cl": [2.32], "species Mo": [2.61]}, "height_over_the_clean_face's_outermost_heavy_atom_ang": -0.1, "binding_energy_eV": {"r²SCAN": 99.34, "RPBE": 99.41, "PBEsol": 99.5}, "shifts": [{"from": "the substrate's own line", "eV": {"r²SCAN": -0.05, "RPBE": -0.09, "PBEsol": -0.08}, "initial-state_part_in_r²SCAN_eV": 0.05, "final-state_part_in_r²SCAN_eV": -0.1}], "in_r²SCAN": {"bader_charge_without_and_with_the_hole_e": [0.72, -0.28], "correction_for_the_hole's_images_already_included_eV": 0.0}}, {"line": "Co 2p3/2", "atom": "Co7", "which_is": "surface Co bonded to 7 Si, and to Mo of the species", "atoms_like_it_with_itself": 1, "bond_lengths_ang": {"Si": "2.20 to 2.32", "species Mo": [2.82]}, "height_over_the_clean_face's_outermost_heavy_atom_ang": -0.8, "binding_energy_eV": {"r²SCAN": 778.41, "RPBE": 778.49, "PBEsol": 778.5}, "shifts": [{"from": "the substrate's own line", "eV": {"r²SCAN": -0.13, "RPBE": -0.12, "PBEsol": -0.1}, "initial-state_part_in_r²SCAN_eV": -0.09, "final-state_part_in_r²SCAN_eV": -0.04}], "in_r²SCAN": {"bader_charge_without_and_with_the_hole_e": [-1.24, -0.92], "correction_for_the_hole's_images_already_included_eV": 0.0}}, {"line": "Co 2p3/2", "atom": "Co8", "which_is": "surface Co bonded to 7 Si, and to Cl of the species", "atoms_like_it_with_itself": 1, "bond_lengths_ang": {"Si": "2.29 to 2.43", "species Cl": [2.36]}, "height_over_the_clean_face's_outermost_heavy_atom_ang": -0.4, "binding_energy_eV": {"r²SCAN": 778.27, "RPBE": 778.33, "PBEsol": 778.35}, "shifts": [{"from": "the substrate's own line", "eV": {"r²SCAN": -0.27, "RPBE": -0.28, "PBEsol": -0.25}, "initial-state_part_in_r²SCAN_eV": -0.08, "final-state_part_in_r²SCAN_eV": -0.19}], "in_r²SCAN": {"bader_charge_without_and_with_the_hole_e": [-0.74, -0.5], "correction_for_the_hole's_images_already_included_eV": 0.0}}, {"line": "Si 2p3/2", "atom": "Si9", "which_is": "surface Si bonded to 3 Co and 2 Si, and to Cl of the species", "atoms_like_it_with_itself": 1, "bond_lengths_ang": {"Co": [2.26, 2.27, 2.3], "Si": [2.54, 2.59], "species Cl": [2.23]}, "height_over_the_clean_face's_outermost_heavy_atom_ang": 0.0, "binding_energy_eV": {"r²SCAN": 99.52, "RPBE": 99.59, "PBEsol": 99.69}, "shifts": [{"from": "the substrate's own line", "eV": {"r²SCAN": 0.14, "RPBE": 0.1, "PBEsol": 0.11}, "initial-state_part_in_r²SCAN_eV": 0.25, "final-state_part_in_r²SCAN_eV": -0.11}], "in_r²SCAN": {"bader_charge_without_and_with_the_hole_e": [0.86, -0.04], "correction_for_the_hole's_images_already_included_eV": 0.0}}], "agreement_of_the_functionals": {"shifts_whose_sign_they_agree_on": 6, "shifts_whose_sign_they_disagree_on": 0, "other_shifts_within_0.1_eV_of_zero_in_one_or_more": 3, "their_mean_span": "0.12 eV, or 6% of the shifts' mean size"}, "clean_face's_top_atoms'_binding_energies_in_r²SCAN_eV": ["Si bonded to 3 Co and 3 Si, 0.0 Å deep: 98.54", "Co bonded to 7 Si, 0.7 Å deep: 778.24", "Si bonded to 4 Co and 3 Si, 1.4 Å deep: 99.23", "Si bonded to 4 Co, 2.9 Å deep: 99.33"], "structure": {"about": "In Å, with z along the outward normal. The atoms with lines are numbered, and the rest of the species and the slab's nearest atoms follow.", "cell_ang": [[11.259, 0.0, 0.0], [-5.629, 9.75, 0.0], [0.0, 0.0, 22.0]], "atoms": ["Mo1 0.00 0.00 0.00", "Cl2 -1.81 2.19 -0.14", "O3 1.12 -1.51 -0.30", "Cl4 2.22 1.33 0.11", "Cl5 -0.21 0.50 2.24", "Si6 -0.62 1.53 -2.02", "Co7 -0.69 -0.57 -2.67", "Co8 -2.62 2.63 -2.31", "Si9 -2.55 -1.69 -1.90", "Cl -2.05 -1.41 0.26", "Si 1.19 -1.74 -1.95", "Co 1.15 2.66 -2.74", "Si 3.00 1.51 -1.97", "Co -4.44 -0.62 -2.54", "Si -0.72 -0.62 -4.94", "Si -0.71 -2.76 -3.30", "Co -2.59 -3.84 -2.60", "Si -2.60 0.49 -3.30", "Si 1.23 0.45 -3.38", "Si -2.64 4.88 -1.89", "Si -4.58 1.51 -1.86", "Si -4.46 3.67 -3.30", "Si -0.78 3.73 -3.29", "Si -2.60 2.63 -4.75", "Si -4.49 -2.78 -3.32", "Co 3.09 -0.64 -2.75", "Co -4.48 5.85 -2.63"]}, "run_times": ["the ground state of a slab in VASP, in PBEsol and then RPBE and then r²SCAN (87 atoms): 4,898 s on 16 vCPUs (AMD EPYC).", "a core hole of a slab in VASP, in PBEsol and then RPBE and then r²SCAN, 9 runs (87 atoms): 3,134 to 6,942 s each on 16 vCPUs (AMD EPYC, Intel Xeon)."]}